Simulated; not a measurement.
{"formula": "LaIr2GeAs", "space_group": "P4/nmm", "property": "Mössbauer parameters", "of": {"nucleus": "193Ir"}, "method": {"name": "r²SCAN", "program": "dft", "known_error": "These runs use's own PAW data, which differ from the ground state's."}, "notes": ["Spin–orbit coupling is left out, which can move the gradients at and beside Ir. In our tests it moved some heavy elements' by next to nothing, and Bi's in Bi₂Se₃ by over half.", "The line was fitted to shifts from −2.26 to +0.26 mm/s, so one outside that range may be further off."], "caution": "Some of these results are doubtful; see the notes after them.", "structure": {"origin_choice": 2, "cell": {"a": 4.364, "c": 9.859}, "sites": [["La", "2c", 0.25, 0.25, 0.259], ["Ir", "2a", 0.75, 0.25, 0], ["Ir", "2c", 0.25, 0.25, 0.6152], ["Ge", "2c", 0.25, 0.25, 0.8689], ["As", "2b", 0.75, 0.25, 0.5]], "relaxed_in": "r²SCAN", "starting_structure": "a calculated one from the Open Quantum Materials Database"}, "values": {"sites": {"Ir1": {"isomer_shift_mm_per_s": -0.58, "quadrupole_splitting_mm_per_s": -0.23, "Vzz_1e21_V_per_m2": -1.51, "asymmetry": 0, "Vzz_axis": "along c"}, "Ir2": {"isomer_shift_mm_per_s": 0.34, "quadrupole_splitting_mm_per_s": -1.11, "Vzz_1e21_V_per_m2": -7.19, "asymmetry": 0, "Vzz_axis": "along c (towards a neighbouring Ge)"}}, "mean_isomer_shift_mm_per_s": -0.12}, "ground_state": {"method": "r²SCAN", "program": "dft", "energy_above_hull_meV_per_atom": 0, "magnetic_order": "none"}, "notes_on_the_results": {"notes": ["The parameters are for atoms at rest. Velocities are for the γ ray of 73 keV. The splitting has the sign of eQVzz, for the ground level's tabulated quadrupole moment Q of +751 mb (Stone, IAEA, INDC(NDS)-0833, 2021). A site's number counts its element's sites in the structure's order.", "At Ir2, a coarser mesh of k-points changes the quadrupole splitting by 0.06 mm/s.", "By Löwdin's projections in the DFT code, Ir1's d orbitals hold 8.07 electrons, and dxy + dx²−y² − (dxz + dyz)/2 − dz² is −0.24, with z along the axis of Vzz; Ir2's d orbitals hold 8.06 electrons, and dxy + dx²−y² − (dxz + dyz)/2 − dz² is −0.18, with z along the axis of Vzz. These counts move charge from anions to cations, so they compare only between sites with like neighbours, and to about 0.03 electron. A positive imbalance makes Vzz more positive, but uneven p orbitals, which aren't counted, often outweigh it.", "The isomer shift is against Ir metal, from the density at the nucleus by a straight line that is fitted to the measured shifts of 7 sites. So few sites make the known error itself unsure, and five of them are complex ions, which we calculated in salts of our own choice."]}, "run_times": {"this_property": ["r²SCAN single point with electric field gradients (10 atoms, 2,028 k-points): 98 s on 4 vCPUs (Intel Xeon).", "r²SCAN single point with electric field gradients on a coarser k-mesh as a check (10 atoms, 968 k-points): 50 s on 4 vCPUs (Intel Xeon).", "r²SCAN single point (10 atoms, 486 k-points): 35 s on 4 vCPUs (AMD EPYC).", "Together these used 12 vCPU-minutes."]}}